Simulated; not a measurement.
{"formula": "CsBa2Cr2F11", "space_group": "I4/mmm", "property": "phonon spectrum", "method": {"name": "harmonic phonons by finite displacements in r²SCAN+U", "program": "The DFT code for the forces and phonopy 4.13 for the interpolation, with our own scripts for the force constants and sums", "known_error": "In our tests of r²SCAN on magnetic insulators, mostly with a U, the highest optical frequency at Γ, without any longitudinal shift, was typically 1% from the measured one and at worst 35% (17 crystals), and the entropy, which lacks the spins' part, up to 22% too low (4)."}, "notes": ["The force constants are from frozen waves at 4 distinct wavevectors, on a superlattice that is at least 12 Å across.", "The LO–TO splitting is from Born charges and ε∞ found by perturbation theory with PBEsol+U, on the crystal as relaxed in PBEsol+U, with a U of 2.8 eV on Cr, so the longitudinal modes and the highest frequency are less sure than the rest.", "The optical frequencies at Γ are without the shift of the longitudinal modes.", "The sums over the modes are given whether or not the crystal survives to each temperature, and leave out anharmonicity, thermal expansion and the spins' part.", "An instability between the calculated wavevectors could be missed, as could a weak one to a uniform strain.", "The Debye temperature is that of a Debye spectrum with the same mean frequency, and can lie far from the usual one, which rests on the sound waves.", "The dispersion's lines are in the reciprocal axes of the conventional cell, and run from Γ up to the wave that doubles the primitive cell. A point with * is interpolated, which is least sure for the lowest branches, and can make a real mode imaginary. At ζ = 0 the longitudinal modes have their shift for that direction.", "Wavevectors q are in the reciprocal axes of the conventional cell.", "The remaining notes are on the crystal's structure and ground state.", "In our tests on five chlorides and bromides, the gap in r²SCAN with a U was up to 1.5 eV too narrow. We have tested no fluoride, whose gap may be several eV too narrow.", "r²SCAN+U can choose the wrong magnetic order, or give one to a crystal that really has none."], "caution": "Some of these results are doubtful; see the notes after them.", "values": {"has_imaginary_modes": null, "highest_frequency_cm-1": 645, "optical_frequencies_at_gamma_cm-1": [53, 53, 68, 74, 74, 87, 101, 101, 105, 105, 108, 108, 109, 125, 156, 162, 162, 204, 204, 210, 213, 227, 251, 251, 255, 255, 266, 295, 298, 298, 299, 301, 301, 354, 437, 438, 479, 484, 522, 529, 529, 530, 530, 570, 606], "highest_longitudinal_frequency_at_gamma_cm-1": 645, "frequencies_at_zone_boundary_cm-1": {"q = (0, 0, 1)": [9, 9, 39, 39, 52, 52, 66, 86, 86, 102, 102, 102, 102, 109, 121, 121, 125, 131, 172, 172, 204, 204, 216, 225, 233, 236, 236, 263, 266, 266, 298, 298, 299, 299, 301, 320, 355, 438, 438, 455, 509, 528, 528, 531, 531, 548, 576, 637], "q = (1/2, 1/2, 0)": [41, 50, 55, 57, 67, 67, 69, 71, 88, 96, 98, 104, 119, 124, 125, 139, 140, 146, 166, 173, 192, 205, 207, 220, 228, 239, 254, 257, 257, 259, 273, 294, 298, 302, 323, 324, 345, 443, 455, 470, 491, 530, 530, 532, 546, 550, 565, 607], "q = (1/2, 0, 1/2)": [42, 50, 52, 52, 54, 75, 75, 78, 87, 90, 91, 110, 112, 126, 129, 131, 131, 138, 164, 173, 195, 200, 209, 219, 220, 246, 251, 259, 264, 272, 274, 292, 296, 298, 318, 325, 350, 444, 444, 466, 483, 520, 522, 523, 548, 572, 581, 615]}, "dispersion_cm-1": {"(ζ, 0, 0)": {"ζ = 0": [0, 0, 0, 53, 54, 68, 74, 74, 87, 101, 105, 105, 105, 108, 109, 125, 156, 156, 162, 162, 204, 210, 212, 213, 227, 251, 251, 255, 255, 266, 295, 298, 298, 299, 301, 312, 354, 437, 438, 479, 484, 522, 529, 530, 530, 570, 590, 606], "ζ = 1/2*": [43, 46, 50, 57, 57, 69, 73, 82, 88, 89, 91, 111, 112, 117, 130, 131, 136, 137, 164, 173, 196, 200, 209, 218, 222, 246, 251, 259, 265, 269, 276, 291, 296, 298, 319, 324, 351, 444, 444, 466, 483, 520, 521, 523, 556, 559, 590, 612], "ζ = 1": [9, 9, 39, 39, 52, 52, 66, 86, 86, 102, 102, 102, 102, 109, 121, 121, 125, 131, 172, 172, 204, 204, 216, 225, 233, 236, 236, 263, 266, 266, 298, 298, 299, 299, 301, 320, 355, 438, 438, 455, 509, 528, 528, 531, 531, 548, 576, 637]}, "(ζ, ζ, 0)": {"ζ = 0": [0, 0, 0, 53, 54, 68, 74, 74, 87, 101, 105, 105, 105, 108, 109, 125, 156, 156, 162, 162, 204, 210, 212, 213, 227, 251, 251, 255, 255, 266, 295, 298, 298, 299, 301, 312, 354, 437, 438, 479, 484, 522, 529, 530, 530, 570, 590, 606], "ζ = 1/4*": [32, 38, 47, 55, 57, 71, 76, 79, 93, 93, 98, 102, 105, 113, 127, 133, 147, 147, 160, 168, 194, 205, 208, 216, 228, 248, 251, 257, 263, 265, 272, 292, 301, 302, 316, 318, 352, 443, 447, 472, 482, 518, 531, 538, 540, 561, 581, 607], "ζ = 1/2": [41, 50, 55, 57, 67, 67, 69, 71, 88, 96, 98, 104, 119, 124, 125, 139, 140, 146, 166, 173, 192, 205, 207, 220, 228, 239, 254, 257, 257, 259, 273, 294, 298, 302, 323, 324, 345, 443, 455, 470, 491, 530, 530, 532, 546, 550, 565, 607]}, "(0, 0, ζ)": {"ζ = 0": [0, 0, 0, 53, 53, 74, 74, 78, 87, 101, 101, 105, 105, 108, 108, 109, 125, 162, 162, 177, 204, 204, 210, 213, 227, 251, 251, 255, 255, 266, 298, 298, 299, 301, 301, 319, 354, 437, 438, 479, 484, 529, 529, 530, 530, 548, 570, 645], "ζ = 1/2*": [22, 22, 40, 40, 47, 63, 63, 80, 87, 102, 102, 103, 103, 109, 117, 117, 125, 154, 167, 167, 204, 204, 214, 224, 226, 242, 242, 262, 262, 264, 298, 298, 300, 300, 300, 320, 355, 437, 438, 462, 500, 528, 528, 530, 530, 548, 574, 641], "ζ = 1": [9, 9, 39, 39, 52, 52, 66, 86, 86, 102, 102, 102, 102, 109, 121, 121, 125, 131, 172, 172, 204, 204, 216, 225, 233, 236, 236, 263, 266, 266, 298, 298, 299, 299, 301, 320, 355, 438, 438, 455, 509, 528, 528, 531, 531, 548, 576, 637]}}, "density_of_states": {"bin_width_cm-1": 40, "percent_of_modes": [2, 13, 14, 8, 6, 10, 12, 9, 4, 0, 1, 6, 2, 9, 3, 2, 0]}, "mean_frequency_cm-1": 253, "mean_frequency_by_element_cm-1": {"Cs": 56, "Ba": 97, "Cr": 347, "F": 282}, "debye_temperature_of_the_mean_frequency_K": 485, "widest_gap_cm-1": 82, "branch_groups": [{"branches": 20, "range_cm-1": [0, 178], "kinetic_energy_percent": {"F": 47, "Ba": 29, "Cs": 15}}, {"branches": 16, "range_cm-1": [191, 325], "kinetic_energy_percent": {"F": 91}}, {"branches": 1, "range_cm-1": [344, 355], "kinetic_energy_percent": {"F": 69, "Cr": 31}}, {"branches": 4, "range_cm-1": [437, 509], "kinetic_energy_percent": {"F": 94}}, {"branches": 6, "range_cm-1": [518, 592], "kinetic_energy_percent": {"F": 61, "Cr": 38}}, {"branches": 1, "range_cm-1": [606, 645], "kinetic_energy_percent": {"F": 84, "Cr": 16}}], "zero_point_energy_meV_per_atom": 47.1, "vibrational_free_energy_meV_per_atom": {"50 K": 46, "100 K": 43, "200 K": 27, "298 K": 1, "600 K": -116, "1000 K": -328}, "vibrational_entropy_J_per_K_mol_atoms": {"50 K": 3.8, "100 K": 10.0, "200 K": 20.6, "298 K": 28.6, "600 K": 44.6, "1000 K": 57.0}, "isochoric_heat_capacity_J_per_K_mol_atoms": {"50 K": 6.2, "100 K": 12.0, "200 K": 18.5, "298 K": 21.4, "600 K": 23.9, "1000 K": 24.6}, "isochoric_specific_heat_at_298_K_J_per_g_K": 0.474, "mean_on_site_force_constant_N_per_m": {"Cs": 27, "Ba": 95, "Cr": 481, "F": 116}, "rms_displacement_along_one_axis_at_298_K_Å": null, "rms_displacement_along_one_axis_at_0_K_Å": null, "rms_displacement_by_axis_at_298_K_Å": null}, "structure": {"cell": {"a": 6.022, "c": 15.205}, "sites": [["Cs", "2a", 0, 0, 0], ["Ba", "4d", 0, 0.5, 0.25], ["Cr", "4e", 0, 0, 0.3736], ["F", "2b", 0, 0, 0.5], ["F", "4e", 0, 0, 0.2486], ["F", "16m", 0.2238, 0.2238, 0.3654]], "relaxed_in": "r²SCAN+U (U = 1 eV on Cr)", "starting_structure": "a measured one from the Crystallography Open Database"}, "ground_state": {"method": "r²SCAN+U", "program": "dft", "energy_above_hull_meV_per_atom": 0, "magnetic_order": "antiferromagnetic"}, "notes_on_the_results": {"notes": ["The mode of 9 cm⁻¹ at the zone-boundary point q = (0, 0, 1) is within the calculation's noise of zero, and so might be imaginary.", "The zone's boundary is listed only where a wave doubles the cell. The softest mode there has 67% of its kinetic energy on F, 20% on Ba and 13% on Cs. F moves furthest.", "A mode at Γ or on the zone's boundary is too soft, beside the calculation's noise, to be sure of its frequency or that it's real, so the displacements are unsettled and may be far off, and the sums at 50 to 200 K are less sure than the rest.", "The forces are those of its calculated antiferromagnetic order at 0 K."]}, "run_times": {"this_property": ["r²SCAN+U single point (16 atoms, 4×4×4 k-mesh, spin-polarised): 36 s on 4 vCPUs (AMD EPYC).", "r²SCAN+U single point, 43 runs (spin-polarised): from 12 s (16 atoms, 4×4×4 k-mesh) to 48 s (32 atoms, 32 k-points) on 16 vCPUs, summing to 24 min.", "PBEsol+U single point, 2 runs (16 atoms, spin-polarised): 17 s (32 k-points) and 33 s (147 k-points) on 4 vCPUs (AMD EPYC).", "PBEsol+U relaxation (16 atoms, 32 k-points, spin-polarised, 6 steps): 30 s on 4 vCPUs (AMD EPYC).", "PBEsol+U single point with band energies (16 atoms, 147 k-points, bands at 41 k-points, spin-polarised): 24 s on 16 vCPUs (AMD EPYC).", "PBEsol+U single point with band energies (16 atoms, 147 k-points, bands at 15 k-points, spin-polarised): 46 s on 4 vCPUs (AMD EPYC).", "PBEsol+U DFPT permittivity and Born charges with their ground state (16 atoms, 32 k-points, spin-polarised): 62 s on 16 vCPUs (AMD EPYC).", "phonopy, phonon spectrum and thermal properties from given force constants (16 atoms): 10 s on 4 vCPUs (Intel Xeon).", "phonopy, phonon density of states from given force constants (16 atoms): 4 s on 4 vCPUs (Intel Xeon).", "phonopy, phonon dispersion from given force constants (16 atoms): 2 s on 4 vCPUs (Intel Xeon).", "Together these used 7.0 vCPU-hours."]}}